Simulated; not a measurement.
{"formula": "SiSe2", "space_group": "P2_1/c", "property": "point defect", "of": {"defect": "Mn on Si's site", "site": ["Si", "4e", 0.3355, 0.1507, 0.7227]}, "method": {"name": "r²SCAN+rVV10 supercell at one k-point, searched from several starting structures in PBEsol, corrected for its size, and set against HSE06's band edges", "program": "VASP 6.6.1, with our DFT code for the band edges and the permittivity, and pydefect 0.10.1 for the correction", "known_error": "Twenty-nine levels of Ti to Cu, nearly all in tetrahedral semiconductors, were 0.2 eV from measured ones on average, but both in gaps of over 3.5 eV were 0.8 too high; formation energies were 0.5 eV off for Schottky and Frenkel pairs, nearly all in halides, and a like calculation of neutral oxygen vacancies was 0.8 eV off."}, "notes": ["Charges from +4 to −3 were calculated, in a supercell of 96 atoms whose images lie 13.7 Å apart. There, at one mean-value k-point, away from Γ, VASP relaxed 47 defect structures with PBEsol, and then, with r²SCAN+rVV10, the best at each charge that the defect held. A relaxation stops, often at its first step in the second functional, once it is predicted to gain under 4 meV more in the first or 8 meV in the second, and that gain is counted. One that runs out of steps may have up to 50 meV left. The size correction (after Kumagai and Oba) uses a static permittivity of 4.4 to 8.0 by axis. Of three sites it is on the one that is lowest at a charge of +3, by 0.07 and 0.16 eV in PBEsol. Its other charges were started only there, and on another site its levels may differ. Of the four sites that Si has, only three were calculated.", "Where Mn has a partly filled d or f shell, its levels are less sure, since r²SCAN misplaces such a shell.", "The remaining notes are on the crystal's structure and ground state.", "A crystal with this formula and space group has been made, but this one began from another, predicted structure, and needn't have the same arrangement of atoms.", "The gap in r²SCAN+rVV10 is typically 20 to 30% too narrow, by our tests."], "caution": "Some of these results are doubtful; see the notes after them.", "values": {"host_band_gap_eV": 3.09, "stable_charges": [1, 0, -1, -2], "transition_levels": [{"charges": "+1/0", "above_valence_band_eV": 0.3, "below_conduction_band_eV": 2.79}, {"charges": "0/-1", "above_valence_band_eV": 1.31, "below_conduction_band_eV": 1.78}, {"charges": "-1/-2", "above_valence_band_eV": 2.35, "below_conduction_band_eV": 0.74}], "formation_energy_with_fermi_level_at_valence_band_top_eV": {"+1": 0.84, "0": 1.14, "-1": 2.45, "-2": 4.8}, "formation_energy_with_fermi_level_in_mid_gap_eV": 0.9, "growth_for_these_energies": {"favours_the_defect": "most", "chemical_potentials_from_elements_at_0_K_eV": {"Mn": -1.68, "Si": -1.12}, "in_equilibrium_with": ["solid MnSe₂ (structure by analogy)"]}, "unpaired_electrons": {"+1": 2, "0": 3, "-1": 4, "-2": 5}, "capture_of_a_carrier": {"charge_before": 0, "captures": "electron", "zero_phonon_line_eV": 1.78, "relaxation_energy_eV": 0.33, "mean_phonon_energy_meV": 33, "huang_rhys_factor": null, "classical_barrier_to_nonradiative_capture_eV": null, "emission_peak_if_radiative_eV": 1.45, "emission_width_at_300_K_eV": 0.33}}, "structure": {"cell": {"a": 6.877, "b": 16.45, "c": 11.982, "beta": 90.69}, "sites": [["Si", "4e", 0.1616, 0.1543, 0.2789], ["Si", "4e", 0.1658, 0.5034, 0.2927], ["Si", "4e", 0.3355, 0.1507, 0.7227], ["Si", "4e", 0.336, 0.693, 0.2247], ["Se", "4e", 0.0888, 0.6707, 0.0996], ["Se", "4e", 0.1617, 0.0274, 0.2011], ["Se", "4e", 0.161, 0.2467, 0.1384], ["Se", "4e", 0.2236, 0.1119, 0.8938], ["Se", "4e", 0.281, 0.0347, 0.6219], ["Se", "4e", 0.3324, 0.6092, 0.3757], ["Se", "4e", 0.3379, 0.676, 0.7879], ["Se", "4e", 0.4177, 0.171, 0.3986]], "relaxed_in": "r²SCAN+rVV10", "starting_structure": "a guess, made by putting other elements into another crystal's structure, and relaxing or resizing it with learned potentials"}, "ground_state": {"method": "r²SCAN+rVV10", "program": "our DFT code", "energy_above_hull_meV_per_atom": 0, "magnetic_order": "none"}, "notes_on_the_results": {"notes": ["Aligned by the mean electrostatic potential, HSE06's valence-band top lies 0.32 eV below r²SCAN+rVV10's, and its conduction-band bottom 0.23 eV above r²SCAN+rVV10's, whose gap is 2.54 eV with the supercell's settings. Unless it is said below, a deep level stays put while those edges move, so its depth changes by that edge's shift.", "At a charge of +1, with two unpaired electrons and 77% of the atoms' spin on one Mn, it has 5 Se at 2.36 to 2.68 Å, where Si had 4 Se at 2.29 Å, and lies 0.5 Å off the site. At a charge of 0, with three unpaired electrons and 88% of the atoms' spin on one Mn, it has 5 Se at 2.39 to 2.69 Å, where Si had 4 Se at 2.29 Å, and lies 0.5 Å off the site. At a charge of −1, with four unpaired electrons and 94% of the atoms' spin on one Mn, it has 5 Se at 2.44 to 2.70 Å, where Si had 4 Se at 2.29 Å, and lies 0.5 Å off the site. At a charge of −2, with five unpaired electrons and 96% of the atoms' spin on one Mn, it has 4 Se at 2.53 Å and 1 Si at 2.87 Å, where Si had 4 Se at 2.29 Å and 1 Si at 2.92 Å.", "At a charge of 0 the defect can capture an electron from the conduction-band bottom, which frees 1.78 eV. The atoms then move, by 3.5 amu^½ Å in mass-weighted distance, and give 0.33 eV to phonons, so the emission peaks at 1.45 eV. Of that relaxation, 0.06 eV is the correction for the cell's size, mostly for the ions' polarisation beyond it. The motion and its forces are only those within the cell. By the forces that set off that motion, the phonons' mean energy is 33 meV. That makes the band 0.25 eV wide at half its height in the cold, and 0.33 eV at 300 K. The classical barrier to capture and the Huang–Rhys factor are too sensitive to the small forces that were left on the initial structure to be given. Any error in HSE06's gap passes into these energies. Stiff modes rule the phonons' mean energy, so a Huang–Rhys factor made from it would be a lower bound. This isn't the light of a transition within Mn's own d or f shells, which wasn't calculated. In our tests in GaN, this method's emission peaks were 0.15 to 0.9 eV too low.", "With the Fermi level at the valence-band top, the formation energy is 11.69 eV at a charge of −3. By these runs that charge is never stable, and in a larger cell the defect may not keep it.", "Elemental Mn is taken as antiferromagnetic, body-centred cubic δ-Mn. That came out below α-Mn, the real form at room temperature, in the collinear magnetic orders that we calculated. With the Fermi level less than 0.69 eV below the conduction-band bottom its energy is below zero, so it would form until it had pushed the Fermi level back.", "The level (+1/0) lies inside r²SCAN's own valence band, and would leave the gap if it moved with that edge to HSE06's. Only the nearest neighbours are listed, so longer bonds may be left out. HSE06 often makes so wide a gap too narrow, by a few tenths of an eV or, in the widest, by over 2 eV, so levels may lie further from one edge or both than is given, and one just inside the true gap may be missed. The edges' error also passes into the formation energies of charged states, and of those with a shallow or localised carrier."]}, "run_times": {"this_property": ["Our DFT code, r²SCAN single point, 2 runs (48 atoms): 16 s (8 k-points) and 29 s (36 k-points) on 16 vCPUs (AMD EPYC).", "Our DFT code, r²SCAN single point with band energies, 3 runs (48 atoms): from 18 s (20 k-points, bands at 4 k-points) to 36 s (8 k-points, bands at 28 k-points) on 16 vCPUs (AMD EPYC), summing to 75 s.", "Our DFT code, HSE06 single point with band energies (48 atoms, 4 k-points, bands at 1 k-point): 6.7 min on 32 vCPUs (Intel Xeon).", "Our DFT code, r²SCAN DFPT Γ-point phonons, permittivity and Born charges with their ground state (48 atoms, 12 k-points, 24-point k-mesh for the density and further k-points of its own for the field's response): 7.5 min on 16 vCPUs (AMD EPYC).", "pydefect, finite-size charge corrections, 52 runs: 1 to 4 s each on 4 vCPUs, summing to 1.9 min.", "Its runs, timed or not, include those on the perfect crystal, and any on an element, but not those behind its hull of competing phases."]}}